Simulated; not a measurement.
{"fragment": "PF3", "formula": "PF3", "covered_by": "PF3*, 2 in the cell, or 1.9 a nm²", "face": "δ-Ni₂Si(100)", "about": "Part of a network of reactions for the thermal atomic layer deposition of Ni2Si on itself. The slab was cut from the crystal at rev-vdW-DF2's lattice (a = 5.016, b = 3.715, c = 7.040 Å), and is 6.9 Å thick, with its lowest 44% of atoms held and Ni outermost. In rev-vdW-DF2 it had the lowest surface energy, by only 1 to 3%, of 57 endings of 9 low-index faces that aren't polar, each in its smallest cell, at chemical potentials midway between those of the film's equilibria with its two neighbouring solids. In rev-vdW-DF2's tests of this slab with Cl, CO and an adatom, a finer k-mesh than the energies' moved an energy of adsorption by up to 0.007 eV (0.5%), a wider cell (where the site was the same) by 0.009 eV (0.7%), and more held layers by 0.07 eV (5.0%), where the percentages are of those energies' mean size. The film is taken to be this form of the crystal, though it may grow in another, or be amorphous.", "method": "Plane-wave PAW DFT in our DFT code. rev-vdW-DF2 made the structures and vibrations, from starts that learned potentials proposed, and r²SCAN+rVV10, optB88-vdW and RPBE are single points on those structures. optB88-vdW is close kin to rev-vdW-DF2, so their agreement shows little. RPBE has no dispersion, so it binds large fragments too weakly, to the slab and to each other. A star marks what is adsorbed. Energies are electronic, with no zero-point energy unless they say so. PET-MAD ran with D3 dispersion. The slab is Ni48Si24, with its lowest 32 atoms held, in a cell of 1.05 nm² by 22.5 Å, with a dipole correction. Its k-mesh is 2×2 shifted for structures and 3×3 for energies, which are extrapolated from a Gaussian smearing of 0.2 eV. Each energy had a search for lower electronic states. rev-vdW-DF2's also tested for a magnet, and the other methods have spin only where it found one. In a bond or a structure the slab's atoms are marked (s) and the layer's (l), and z is from the slab's highest atom under the layer alone. Atoms count as bonded within 1.22 times the sum of their covalent radii plus 0.1 Å, and hollows of different stacking aren't told apart. Wavenumbers are with the slab held still, so by the reduced mass the stretch of a bond to one of its atoms is too low, by up to about half where that atom is much the lighter. The layer is held still too, so the stretch of a heavy atom's bond to one of its light atoms can be several times too low. The layer's copies are spectators, and whatever the equation names is added to them. Every structure has that same count, which stay whole on the slab but are arranged anew, and its energy is taken against the layer alone, as its own search arranged it, which needn't be the lowest way. What is added can squeeze the spectators into the rest of a small cell, which can cost more than on a wide face at this coverage. Only a metal atom that is added, bare or in a complex, may bond to spectators, and not if one of its ligands is their like. Any other bond to one counts as another species, and so as another step. Whether such a layer would form, or last at a process's temperature, isn't tested here.", "the_layer_alone_in_rev-vdW-DF2": {"copies_by_their_bonds": {"P to 1 Ni": 2}}, "known_errors": ["Against 9 binding energies of H, O and small molecules on Ru, Rh and Ir, derived from measurements, the mean absolute error was 0.33 eV (29% of the mean size) in rev-vdW-DF2, 0.49 (43%) in r²SCAN+rVV10, 0.33 (29%) in optB88-vdW and 0.29 (25%) in RPBE. In rev-vdW-DF2, all of them were too strong. RPBE's error is mostly that of NH₃ and two alkanes, which it binds too weakly or not at all. In rev-vdW-DF2, 7 differences between them of over 0.2 eV (0.61 on average) were 25% off, and 100% had the right sign. So rev-vdW-DF2 missed our pass mark (0.2 eV and 25%, with differences under 50% off and 85% right in sign). Trends between faces are barely tested. No measured case had a halogen, a precursor or a large ligand, or was on Mo or a compound.", "That check is of clean faces. Among spectators only two values were checked, water's binding among O on Ru and CO's barrier to burning among O on Rh (with 0.44 of a layer, against the measured 0.5), and the mean absolute error was 0.18 eV (20% of the mean size) in rev-vdW-DF2, 0.33 (37%) in r²SCAN+rVV10, 0.18 (21%) in optB88-vdW and 0.27 (30%) in RPBE. These are too few for a pass.", "A lower arrangement may exist. A fragment that is no step's reactant has seldom had such a start.", "Of 161 random states and tops on covered faces, a search twice as long from another seed found one lower by over 0.1 eV for 29 (18%), by 1.12 eV at most, and only a higher one for 25. It found one for 1 of the 2 that had none.", "In 14 random cases with no spin in the narrower cells, VASP's r²SCAN+rVV10 gave the saddles' heights over their two ends within 0.008 eV of this program's on average (1.0% of their mean size), and 0.04 eV at worst."], "search": "The learned potential PET-MAD relaxed 64 starts, and then 32 changes to the lowest. Some were set aside, as it broke up (4 starts); a spectator broke up (1 start). Another learned potential relaxed the lowest again. DFT relaxed 6 of the proposed structures.", "reaction": "PF3(g) → PF3*", "its_energy_eV": {"covered": {"rev-vdW-DF2": -1.62, "r²SCAN+rVV10": -2.02, "optB88-vdW": -1.63, "RPBE": -0.99, "range": "1.03 eV, 66% of their mean size (0.40 eV without RPBE)", "signs": "agree"}, "clean": {"rev-vdW-DF2": -1.64, "r²SCAN+rVV10": -1.98, "optB88-vdW": -1.62, "RPBE": -1.16}}, "rise_from_the_clean_face_eV": {"rev-vdW-DF2": 0.01, "r²SCAN+rVV10": -0.05, "optB88-vdW": 0.0, "RPBE": 0.18, "range": "0.23 eV, of values near zero (0.06 eV without RPBE)", "signs": "differ, but only by RPBE's"}, "in_rev-vdW-DF2": {"bonded": "P to 1 Ni", "bonded_on_the_clean_face": "P to 1 Ni", "bonds_to_the_slab_Å": {"P2–Ni(s)": [2.08]}, "own_bonds_Å": {"F1–P2": 1.58, "P2–F3": 1.57, "P2–F4": 1.58}, "bader_charge_e": -0.0, "bader_charges_e": {"F1": -0.8, "P2": 2.38, "F3": -0.79, "F4": -0.79}, "work_function_eV": {"the_layer_alone": 5.33, "with_it": 5.45}, "wavenumbers_cm-1": "29 51 56 174 176 185 341 348 482 802 824 835", "to_the_nearest_spectators_Å": ["P2–F(l) 3.24", "F1–F(l) 3.78"], "structure_Å": "F1 0.00 0.00 2.45; P2 -0.64 1.39 2.03; F3 0.24 2.31 2.95; F4 -1.93 1.31 2.93; Ni(s) -0.80 1.77 -0.01; F(l) -1.99 4.24 2.77; F(l) 2.74 -2.60 2.45"}, "run_times": ["a search for a fragment's layers with the learned potential PET-MAD (120 atoms): 4,139 s on 16 vCPUs (AMD EPYC).", "anneals by molecular dynamics, and relaxations with a learned potential, and not DFT, 2 runs (80 to 84 atoms): 119 to 121 s each on one shared H100.", "relaxations with a learned potential, and not DFT, 3 runs (80 to 84 atoms): 1 to 2 s each on one shared H100.", "rev-vdW-DF2 relaxation of a slab in our DFT code, 14 runs (80 to 84 atoms): 26 to 234 s each on 16 vCPUs (AMD EPYC, Intel Xeon).", "rev-vdW-DF2 single point on a slab in our DFT code, with a search for lower electronic states, 4 runs (80 to 84 atoms): 21 to 475 s each on 16 vCPUs (AMD EPYC, Intel Xeon).", "a search for a fragment's poses with the learned potential PET-MAD (76 atoms): 538 s on 16 vCPUs (AMD EPYC).", "a search for a fragment's poses among spectators with the learned potential PET-MAD (84 atoms): 378 s on 16 vCPUs (AMD EPYC).", "r²SCAN+rVV10 single point on a slab in our DFT code, with a search for lower electronic states, 2 runs (80 to 84 atoms): 182 to 223 s each on 16 vCPUs (AMD EPYC, Intel Xeon).", "optB88-vdW single point on a slab in our DFT code, with a search for lower electronic states, 2 runs (80 to 84 atoms): 56 to 81 s each on 16 vCPUs (AMD EPYC).", "RPBE single point on a slab in our DFT code, with a search for lower electronic states, 2 runs (80 to 84 atoms): 39 to 52 s each on 16 vCPUs (AMD EPYC).", "rev-vdW-DF2 force constants of an adsorbate by finite differences in our DFT code (84 atoms): 806 s on 16 vCPUs (Intel Xeon)."]}